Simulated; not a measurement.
{"formula": "Si2H6Se", "space_group": "P4_32_12", "property": "effective masses", "method": {"name": "r²SCAN+rVV10 without spin–orbit coupling or phonons, as the bare bands' conductivity masses, averaged over each edge's carriers at 300 K", "program": "The DFT code and BoltzTraP2 26.3.1", "known_error": "We have no test on crystals of molecules, whose masses depend strongly on the functional, and whose real carriers often hop as small polarons."}, "notes": ["A carrier's mass is the harmonic mean over directions.", "The distance to the next band is the least at one k-point, among the states within 0.1 eV of the edge.", "A density-of-states mass gives the effective density of states at 300 K, and can lie under the conductivity mass where a band isn't parabolic.", "The remaining notes are on the crystal's structure and ground state.", "In a crystal of molecules, the gap in r²SCAN+rVV10 was typically 35 to 45% narrower than by G₀W₀ in our tests."], "structure": {"cell": {"a": 8.152, "c": 15.261}, "sites": [["Si", "8b", 0.0972, 0.2642, 0.1469], ["Si", "8b", 0.1607, 0.2751, 0.6607], ["H", "8b", 0.0305, 0.393, 0.6861], ["H", "8b", 0.0592, 0.756, 0.695], ["H", "8b", 0.1032, 0.1569, 0.8853], ["H", "8b", 0.0935, 0.1058, 0.662], ["H", "8b", 0.0843, 0.3847, 0.0747], ["H", "8b", 0.1827, 0.7319, 0.3245], ["Se", "8b", 0.1268, 0.7879, 0.9913]], "relaxed_in": "r²SCAN+rVV10", "starting_structure": "a calculated one from the Materials Project"}, "values": {"electron_mass_mₑ": 1.1, "electron_masses_by_direction_mₑ": {"in the ab plane": 1.1, "along c": 1.1}, "electron_density_of_states_mass_mₑ": 1.1, "effective_density_of_conduction_states_at_300_K_per_cm3": 2.8e+19, "conduction_bottom_at": "Γ", "distance_to_the_next_conduction_band_eV": 0.11, "hole_mass_mₑ": 2.4, "hole_masses_by_direction_mₑ": {"in the ab plane": 2.3, "along c": 2.5}, "hole_density_of_states_mass_mₑ": 2.0, "effective_density_of_valence_states_at_300_K_per_cm3": 6.9e+19, "valence_top_at": "Γ", "distance_to_the_next_valence_band_eV": 0.0}, "ground_state": {"method": "r²SCAN+rVV10", "program": "dft", "energy_above_hull_meV_per_atom": 0, "magnetic_order": "none"}, "run_times": {"this_property": ["r²SCAN+rVV10 single point with band energies, 6 runs (72 atoms, 8 k-points): from 21 s (bands at 12 k-points) to 6.4 min (bands at 320 k-points) on 16 vCPUs, summing to 18 min.", "BoltzTraP2, band interpolation and Boltzmann transport (72 atoms, 13 bands, 176 irreducible k-points): 7 s on 4 vCPUs (AMD EPYC).", "Together these used 4.7 vCPU-hours."]}}